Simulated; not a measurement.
{"formula": "C20H20F6O4PS12", "space_group": "P-1", "property": "vacancy", "of": {"defect": "H vacancy", "site": ["H", "2i", 0.2209, 0.3244, 0.1229], "charge": 0}, "method": {"name": "r²SCAN+rVV10 supercell, relaxed in a fixed cell", "program": "dft", "known_error": "In 25 pure metals the vacancy's energy was 0.3 eV from the measured one on average and up to 1.1 eV off; no alloy or metallic compound was checked, and of magnetic compounds only two oxides, whose O vacancies were 0.3 and 0.9 eV too high."}, "notes": ["It is in a supercell of 126 atoms that repeats every 9.0 Å.", "Its cell was run without spin, so no moment was looked for.", "In the compound the chemical potential of H is at most its element's, and wherever it is lower, the vacancy costs less by as much.", "An element's sites are numbered in the order in which the structure lists them."], "caution": "The crystal's structure or ground state is in some doubt; see the notes after the results.", "structure": {"cell": {"a": 5.662, "b": 8.867, "c": 15.851, "alpha": 101.98, "beta": 97.56, "gamma": 106.81}, "sites": [["C", "2i", 0.2915, 0.6058, 0.093], ["C", "2i", 0.3202, 0.4289, 0.1796], ["C", "2i", 0.3444, 0.9613, 0.2574], ["C", "2i", 0.3751, 0.369, 0.6416], ["C", "2i", 0.3702, 0.9733, 0.7257], ["C", "2i", 0.3938, 0.527, 0.3569], ["C", "2i", 0.3991, 0.5342, 0.8206], ["C", "2i", 0.4292, 0.3431, 0.903], ["C", "2i", 0.496, 0.162, 0.4158], ["C", "2i", 0.4956, 0.2539, 0.4964], ["H", "2i", 0.1919, 0.5007, 0.0369], ["H", "2i", 0.2209, 0.3244, 0.1229], ["H", "2i", 0.2174, 0.7045, 0.0877], ["H", "2i", 0.2568, 1.0273, 0.2194], ["H", "2i", 0.2852, 0.0572, 0.7028], ["H", "2i", 0.274, 0.8313, 0.225], ["H", "2i", 0.3289, 0.2356, 0.8483], ["H", "2i", 0.3489, 0.6452, 0.8261], ["H", "2i", 0.3037, 0.9475, 0.7845], ["H", "2i", 0.384, 0.3167, 0.964], ["P", "1a", 0, 0, 0], ["O", "2i", 0.2405, 0.5629, 0.1732], ["O", "2i", 0.3359, 0.4743, 0.892], ["S", "2i", 0.1854, 0.3856, 0.718], ["S", "2i", 0.2249, 0.3553, 0.2714], ["S", "2i", 0.2527, 0.9811, 0.3636], ["S", "2i", 0.246, 0.2016, 0.5499], ["S", "2i", 0.2521, 0.5748, 0.4453], ["S", "2i", 0.2632, 0.7819, 0.6405], ["F", "2i", 0.0271, 0.8274, 0.0099], ["F", "2i", 0.0714, 0.967, 0.9034], ["F", "2i", 0.2945, 0.0903, 0.0451]], "relaxed_in": "r²SCAN+rVV10", "starting_structure": "a measured one from the Crystallography Open Database"}, "values": {"formation_energy_with_its_atom_put_in_its_element_eV": 1.53, "the_same_with_no_atom_moved_eV": 2.42, "element_as": "H₂ molecules", "change_of_net_moment_muB": null}, "ground_state": {"method": "r²SCAN+rVV10", "program": "dft", "energy_above_hull_meV_per_atom": 219, "magnetic_order": "none"}, "notes_on_the_results": {"notes": ["Of the sites that DFT relaxed, the cheapest is H2.", "Relaxing moves the nearest atom, C, by 0.14 Å outwards. The distances that shorten by 0.4 Å or more, to under 3.6 Å, are 1 C–F from 3.37 to 2.96 Å and 1 C–F from 4.13 to 3.50 Å. One further C atom moves by 0.7 Å.", "A learned potential (PET-OMat) gave DFT its first guesses, and found no other low minimum by pushing the atoms around this vacancy. From the undistorted crystal, DFT reached the same energy. Also relaxed: H5, 0.19 eV higher (its largest move is H's 0.49 Å); H4, 0.25 eV higher (its largest move is C's 0.56 Å); H8, 0.67 eV higher (its largest move is C's 0.39 Å); H7, 0.79 eV higher; H10, 0.79 eV higher; H1, 0.79 eV higher. That comparison is only on the relaxation's coarser k-points. H9, H6 and H3 don't count, since on relaxing a neighbour moves into the vacancy.", "The remaining notes are on the crystal's structure and ground state.", "Its volume ends 5% smaller than in the measured structure from which it began. The calculation leaves out thermal and zero-point expansion.", "The ground state's Fermi level lies about 0.6 eV above a gap of about 0.7 eV, with 3 electrons between them for every 63 atoms, and about 0.2 eV below a gap of about 1.8 eV, with 1 hole between them for every 63 atoms. A functional without exact exchange, or a high symmetry, can spread out a carrier that the real crystal traps."]}, "run_times": {"this_property": ["Choice of a supercell: 1 s on 16 vCPUs (AMD EPYC).", "The learned potential PET-OMat, relaxations of a supercell with a vacancy (125 atoms, 10 defect positions): 13 min on 16 vCPUs (AMD EPYC).", "r²SCAN+rVV10 relaxation in a fixed cell, 21 runs (12 k-points): from 47 s (126 atoms, 8 steps) to 6.9 min (125 atoms, 25 steps) on 16 vCPUs, summing to 54 min.", "r²SCAN+rVV10 single point, 14 runs: from 18 s (63 atoms, 24 k-points) to 8.1 min (126 atoms, 120 k-points) on 16 vCPUs, summing to 29 min.", "Together these used 25 vCPU-hours.", "Its runs, timed or not, include those on the perfect crystal, but not any shared ones behind its element's energy."]}}